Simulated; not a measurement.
{"formula": "CoIrAs6", "space_group": "C2/m", "property": "Mössbauer parameters", "of": {"nucleus": "193Ir"}, "method": {"name": "r²SCAN", "program": "dft", "known_error": "These runs use's own PAW data, which differ from the ground state's."}, "notes": ["Spin–orbit coupling is left out, which can move the gradients at and beside Ir. In our tests it moved some heavy elements' by next to nothing, and Bi's in Bi₂Se₃ by over half.", "The remaining notes are on the crystal's structure and ground state.", "r²SCAN puts the magnetic metals Cr, Fe and Co too low in energy beside many of their compounds, so one that has been made can seem unstable, most of all where that element is among its competing phases."], "caution": "The crystal's structure or ground state is in some doubt; see the notes after the results.", "values": {"sites": {"Ir": {"isomer_shift_mm_per_s": 0.03, "quadrupole_splitting_mm_per_s": -0.6, "Vzz_1e21_V_per_m2": -3.65, "asymmetry": 0.63, "Vzz_axis": "at 24° to its shortest bond (to As)"}}}, "structure": {"cell": {"a": 11.773, "b": 8.372, "c": 8.364, "beta": 134.69}, "sites": [["Co", "4e", 0.25, 0.25, 0], ["Ir", "4f", 0.25, 0.25, 0.5], ["As", "4i", 0.144, 0, 0.2938], ["As", "4i", 0.1508, 0, 0.9916], ["As", "8j", 0.0076, 0.3451, 0.6552], ["As", "8j", 0.1549, 0.3523, 0.1481]], "relaxed_in": "r²SCAN", "starting_structure": "a guess, made by putting other elements into another crystal's structure, and relaxing or resizing it with learned potentials"}, "ground_state": {"method": "r²SCAN", "program": "dft", "energy_above_hull_meV_per_atom": 12, "magnetic_order": "none"}, "notes_on_the_results": {"notes": ["The parameters are for atoms at rest. Velocities are for the γ ray of 73 keV. The splitting has the sign of eQVzz, for the ground level's tabulated quadrupole moment Q of +751 mb (Stone, IAEA, INDC(NDS)-0833, 2021).", "By Löwdin's projections in the DFT code, Ir's d orbitals hold 8.00 electrons, and dxy + dx²−y² − (dxz + dyz)/2 − dz² is −0.04, with z along the axis of Vzz. These counts move charge from anions to cations, so they compare only between sites with like neighbours, and to about 0.03 electron. A positive imbalance makes Vzz more positive, but uneven p orbitals, which aren't counted, often outweigh it.", "The isomer shift is against Ir metal, from the density at the nucleus by a straight line that is fitted to the measured shifts of 7 sites. So few sites make the known error itself unsure, and five of them are complex ions, which we calculated in salts of our own choice.", "The remaining notes are on the crystal's structure and ground state.", "The ground state's bands, in r²SCAN, touch or overlap only slightly, and that functional can close a real gap."]}, "run_times": {"this_property": ["r²SCAN single point with electric field gradients (16 atoms, 9×9×9 k-mesh): 65 s on 16 vCPUs (Intel Xeon).", "r²SCAN single point with electric field gradients on a coarser k-mesh as a check (16 atoms, 288 k-points): 3.2 min on 4 vCPUs (Intel Xeon).", "r²SCAN single point (16 atoms, 288 k-points): 43 s on 16 vCPUs (Intel Xeon).", "Together these used 42 vCPU-minutes."]}}